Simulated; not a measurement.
{"material": "I4/mcm Ta₂Ni(110) on P-3m1 Sb₂Te(0001)", "family": "joints between two conductors", "design": {"substrate": "Sb2Te", "film": "Ta2Ni", "fit": 1}, "method": "One abrupt interface between two stoichiometric slabs in vacuum, at 0 K, with the film strained to the substrate. Indices are on the axes of each space group's standard setting. Each crystal was relaxed beforehand in r²SCAN+rVV10 in VASP. The learned potential PET-MAD ranked its faces and endings, and with D3 chose the arrangement, and but for magnetic metals and some other magnets set the film's thinning and inner displacements and each slab's far face, which DFT holds as they are. r²SCAN+rVV10 in our DFT code (PAW, 480 eV, dipole correction) relaxed up to 6 Å on each side of the interface, and the same atoms of each slab alone, for up to three pairs of endings. The values are those of the pair with the highest work of separation less the cost of its two cuts, which is the potential's less what the bare slabs gain in DFT.", "check_against_measurements": {"summary": "The works were compared with published values for 30 pairs. The 6 pairs of solid elements, whose values rest on estimated surface energies, were 0.27 J/m² off (root mean square), but the 24 of a metal on a carbide, nitride or boride, mostly measured as liquid drops and then raised by 28% (the median by which the solid metals' calculated surface energies exceed their liquids' measured surface tensions), were 1.3 J/m² too high on average, and their differences hardly beat predicting none (1.15 against 1.26 J/m²). The work functions of 41 faces, nearly all of elements, were 0.31 eV off, and 0.11 eV too low on average. Works between other compounds, and the distance, are unchecked. About a fifth of the library was added after this comparison: most of its magnets, ordered alloys and semimetals, every crystal of over 24 atoms, and those with Pr, Nd or a noble gas.", "properties": {"work of separation": {"bar": "missed, with an error in a change of 1.18 J/m², against a bar of 0.45 and 1.44 for predicting no change", "least_change_taken_as_resolved": "1.45 J/m²"}, "contact potential": {"bar": "missed, with an error in a change of 0.41 eV, against a bar of 0.30 and 0.82 for predicting no change", "least_change_taken_as_resolved": "0.45 eV"}}}, "warnings": ["Nothing tests how far the two crystals would react in time, or whether this interface could be grown. Other faces, endings or oxygen contents can give very different values."], "caution": "Some of these results are doubtful; see the notes after them.", "substrate": {"formula": "Sb2Te", "space_group": "P-3m1", "lattice_lengths_A": [4.316, 4.316, 17.768], "face": "(0001)", "cells_in_the_ending": 1, "outer_planes_before_relaxing": "Sb, Sb at 1.5 Å", "on_the_relaxed_bare_face": "each element's outermost atom lies at a depth of 0.0 Å for Sb and 7.9 Å for Te", "bare_work_function_eV": 4.34}, "film": {"formula": "Ta2Ni", "space_group": "I4/mcm", "lattice_lengths_A": [6.167, 6.167, 4.831], "face": "(110)", "cells_in_the_ending": 1, "outer_planes_before_relaxing": "Ta₂, Ta at 1.4 Å, Ni₂ at 2.2 Å, Ta at 3.0 Å", "on_the_relaxed_bare_face": "each element's outermost atom lies at a depth of 0.0 Å for Ta and 2.0 Å for Ni", "note": "The lattice lengths are the unstrained crystal's, and the bare levels the strained film's.", "bare_work_function_eV": 3.97}, "fit": "3 cells of Ta₂Ni(110) on 4 of Sb₂Te(0001), with [1-1-3] along [11-20], in 64.5 Å² and 90 atoms; the film is strained by +3.1% and −1.0% in the plane and −0.5% along its normal", "values": {"work_of_separation_J_per_m2": 3.03, "shortest_distance_across_A": 2.71, "contact_potential_eV": -0.37}, "standard_errors": {"contact_potential_eV": 0.07}, "definitions": {"work_of_separation_J_per_m2": "The energy to part the interface into two relaxed slabs, with the film still strained.", "shortest_distance_across_A": "The shortest distance between an atom of the substrate and one of the film.", "contact_potential_eV": "The film's work function less the substrate's, on the bare faces that join.", "standard_errors": "Rough allowances for tied endings, a field in a slab, charge in r²SCAN's bands or a semimetal's gap on the k-mesh. They aren't statistical, and leave out the method's own error."}, "search": ["the learned potential PET-MAD, with D3's dispersion, relaxed 48 placings of 6 pairs of endings, and has a work of separation of 3.20 J/m² for this one", "Sb₂Te ends, before relaxing and in one cell of its face, in Sb, Sb at 1.5 Å", "Ta₂Ni ends, before relaxing and in one cell of its face, in Ta₂, Ta at 1.4 Å, Ni₂ at 2.2 Å, Ta at 3.0 Å"], "other_endings": ["in the same DFT with Sb₂Te ending in Te, Sb at 1.7 Å, which ranks 0.12 J/m² behind: contact potential −0.44 eV and work of separation 2.91 J/m², with a bare work function of 4.41 eV for Sb₂Te and Ta–Te nearest across (its joined cell's furthest atom, of Te, moved 2.13 Å; less sure, for a rearranged joined cell)", "in the same DFT with Ta₂Ni ending in Ni₂, Ta at 0.8 Å, Ta₂ at 2.2 Å, which ranks 0.35 J/m² behind: contact potential +0.00 eV and work of separation 2.93 J/m², with a bare work function of 4.34 eV for Ta₂Ni and Ni–Sb nearest across (its joined cell's furthest atom, of Sb, moved 2.44 Å; less sure, for a rearranged joined cell)"], "bonding": "shortest distance across 2.71 Å (Ta–Sb, the film's atom first); contacts within 1.17 times their covalent radii and 0.7 Å of both atoms' shortest: Ta–Sb 43.4 per nm² at 2.71–3.39 Å", "structure": {"cell_A": [[8.631, 0.0, 0.0], [-4.316, 7.475, 0.0], [0.0, 0.0, 40.96]], "symbols": "Te Sb Te Sb Te Sb Sb Sb Sb Te Sb Te Sb Te Sb Sb Sb Sb Te Sb Te Sb Te Sb Sb Sb Sb Te Sb Te Sb Te Sb Sb Sb Sb Ta Ni Ni Ta Ta Ta Ta Ni Ni Ta Ta Ta Ta Ni Ni Ta Ta Ta Ta Ni Ni Ta Ta Ta Ta Ni Ni Ta Ta Ta Ta Ni Ni Ta Ta Ta Ta Ni Ni Ta Ta Ta Ta Ni Ni Ta Ta Ta Ta Ni Ni Ta Ta Ta", "substrate_atoms": 36, "positions_from_the_learned_potential_A": [[0.0, 2.49, 6.54], [2.16, 1.25, 8.22], [0.0, 0.0, 10.18], [0.0, 2.49, 12.1], [2.16, 1.25, 13.79], [0.0, 0.0, 16.34], [0.01, 2.5, 17.85], [0.38, 1.1, 20.98], [2.14, 6.19, 22.0], [-2.16, 6.23, 6.54], [0.0, 4.99, 8.22], [-2.16, 3.74, 10.18], [-2.16, 6.23, 12.1], [0.0, 4.98, 13.79], [-2.16, 3.74, 16.34], [-2.17, 6.24, 17.86], [0.17, 4.69, 20.44], [6.44, 3.7, 21.91], [4.32, 2.49, 6.54], [6.48, 1.25, 8.22], [4.32, 0.0, 10.18], [4.32, 2.49, 12.1], [6.47, 1.25, 13.79], [4.32, 0.0, 16.34], [4.32, 2.48, 17.85], [6.05, 1.17, 20.46], [-1.24, 7.29, 21.14], [2.16, 6.23, 6.54], [4.32, 4.99, 8.22], [2.16, 3.74, 10.18], [2.16, 6.23, 12.1], [4.32, 4.98, 13.79], [2.16, 3.74, 16.34], [2.16, 6.23, 17.9], [4.47, 5.3, 20.44], [2.85, 2.8, 21.0], [8.59, 0.0, 34.42], [2.11, 3.74, 34.0], [4.27, 4.98, 34.0], [2.11, 6.23, 33.13], [4.96, 6.28, 31.8], [7.89, 1.2, 31.8], [2.12, 6.23, 30.42], [4.27, 4.98, 29.67], [2.12, 3.74, 29.67], [4.27, 7.47, 28.88], [2.8, 5.02, 27.52], [1.42, 7.41, 27.53], [0.0, 0.03, 26.1], [2.12, 3.71, 25.32], [4.3, 5.03, 25.41], [2.11, 6.24, 24.74], [-3.58, 6.34, 23.14], [7.72, 1.17, 23.36], [4.27, 2.49, 34.42], [-2.2, 6.23, 34.0], [4.27, 0.0, 34.0], [2.11, 1.25, 33.13], [4.96, 1.29, 31.8], [3.58, 3.69, 31.8], [2.12, 1.25, 30.42], [4.27, 0.0, 29.67], [-2.2, 6.23, 29.67], [4.27, 2.49, 28.88], [2.8, 0.06, 27.5], [1.43, 2.44, 27.5], [4.23, 2.47, 26.1], [-2.2, 6.25, 25.36], [4.25, 0.01, 25.36], [2.13, 1.23, 24.32], [4.87, 1.28, 23.16], [3.7, 3.83, 23.36], [-0.04, 4.99, 34.42], [6.43, 1.25, 34.0], [-0.05, 2.49, 34.0], [6.43, 3.74, 33.13], [0.65, 3.79, 31.8], [-0.74, 6.18, 31.8], [6.43, 3.74, 30.42], [-0.04, 2.49, 29.67], [6.43, 1.25, 29.67], [-0.04, 4.98, 28.88], [7.13, 2.54, 27.52], [5.76, 4.93, 27.53], [-0.03, 4.95, 26.16], [6.38, 1.25, 25.41], [-0.02, 2.47, 25.33], [6.43, 3.73, 24.69], [0.74, 3.6, 23.12], [-0.62, 5.99, 23.43]], "relaxed_positions_A": [[0.0, 2.49, 6.54], [2.16, 1.25, 8.22], [0.0, 0.0, 10.18], [0.0, 2.49, 12.1], [2.16, 1.25, 13.79], [0.0, 0.0, 16.34], [0.01, 2.5, 17.86], [0.37, 1.01, 20.98], [2.15, 6.19, 22.05], [-2.16, 6.23, 6.54], [0.0, 4.99, 8.22], [-2.16, 3.74, 10.18], [-2.16, 6.23, 12.1], [0.0, 4.98, 13.79], [-2.16, 3.74, 16.34], [-2.16, 6.23, 17.87], [0.16, 4.66, 20.43], [6.47, 3.68, 21.96], [4.32, 2.49, 6.54], [6.48, 1.25, 8.22], [4.32, 0.0, 10.18], [4.32, 2.49, 12.1], [6.47, 1.25, 13.79], [4.32, 0.0, 16.34], [4.33, 2.48, 17.87], [6.06, 1.18, 20.51], [-1.22, 7.25, 21.19], [2.16, 6.23, 6.54], [4.32, 4.99, 8.22], [2.16, 3.74, 10.18], [2.16, 6.23, 12.1], [4.32, 4.98, 13.79], [2.16, 3.74, 16.34], [2.16, 6.22, 17.89], [4.48, 5.3, 20.47], [2.82, 2.83, 20.99], [8.59, -0.0, 34.51], [2.12, 3.73, 34.09], [4.27, 4.98, 34.09], [2.12, 6.23, 33.22], [4.97, 6.27, 31.89], [7.9, 1.19, 31.89], [2.12, 6.22, 30.51], [4.28, 4.98, 29.75], [2.12, 3.73, 29.75], [4.28, 7.47, 28.97], [2.81, 5.02, 27.59], [1.43, 7.41, 27.61], [-0.01, 0.04, 26.17], [2.11, 3.72, 25.37], [4.31, 5.05, 25.47], [2.11, 6.24, 24.76], [-3.56, 6.32, 23.18], [7.76, 1.17, 23.42], [4.28, 2.49, 34.51], [-2.2, 6.22, 34.09], [4.27, -0.01, 34.09], [2.12, 1.24, 33.22], [4.97, 1.29, 31.89], [3.58, 3.68, 31.89], [2.12, 1.24, 30.51], [4.28, -0.01, 29.75], [-2.2, 6.22, 29.75], [4.28, 2.48, 28.97], [2.79, 0.06, 27.57], [1.44, 2.45, 27.58], [4.22, 2.5, 26.17], [-2.2, 6.25, 25.41], [4.26, 0.02, 25.42], [2.12, 1.23, 24.41], [4.88, 1.28, 23.2], [3.7, 3.81, 23.39], [-0.04, 4.98, 34.51], [6.43, 1.24, 34.09], [-0.04, 2.49, 34.09], [6.43, 3.73, 33.22], [0.65, 3.78, 31.89], [-0.73, 6.17, 31.89], [6.44, 3.73, 30.51], [-0.04, 2.49, 29.75], [6.44, 1.24, 29.75], [-0.04, 4.98, 28.97], [7.12, 2.53, 27.59], [5.77, 4.94, 27.6], [-0.04, 4.97, 26.24], [6.36, 1.26, 25.47], [-0.03, 2.5, 25.39], [6.42, 3.74, 24.71], [0.73, 3.61, 23.12], [-0.6, 5.98, 23.5]], "largest_force_eV_per_A": 0.04}, "notes_on_the_results": {"warnings": ["Sb₂Te has few states at its Fermi level, which its faces, strain or doping can therefore move, and it's calculated without spin–orbit coupling. On this k-mesh its slab shows a gap of 0.13 eV, within which that level is unsure, and the standard errors allow half of it.", "The joined cell has rearranged, moving an atom of Sb in Sb₂Te by 2.5 Å, and another search could end elsewhere."]}, "run_times": ["structure search with the learned potential PET-MAD and D3 (90 atoms): 274 s on 16 vCPUs (AMD EPYC).", "r²SCAN+rVV10 relaxation of a slab in our DFT code, 7 runs (36 to 90 atoms): 16 to 198 s each on 16 vCPUs (AMD EPYC).", "r²SCAN+rVV10 single point of a slab in our DFT code, 3 runs (90 atoms): 261 to 343 s each on 60 vCPUs (Intel Xeon).", "r²SCAN+rVV10 single point of a slab in our DFT code, 4 runs (36 to 54 atoms): 62 to 261 s each on 16 vCPUs (AMD EPYC, Intel Xeon)."]}